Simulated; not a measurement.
{"step": "CH3CH(CH3)NC(CH3)N* → CH3C(CH3)NC(CH3)N* + H*", "face": "CoSi(100)", "about": "Part of a network of reactions for the thermal atomic layer deposition of CoSi on itself. The slab was cut from the crystal at rev-vdW-DF2's lattice (a = 4.419 Å), and is 7.5 Å thick, with its lowest 50% of atoms held and Co and Si outermost. In rev-vdW-DF2 it had the lowest surface energy, by only 1 to 3%, of 29 endings of 6 low-index faces that aren't polar, each in its smallest cell, at chemical potentials midway between those of the film's equilibria with its two neighbouring solids. In rev-vdW-DF2's tests of this slab with Cl, CO and an adatom, a finer k-mesh than the energies' moved an energy of adsorption by up to 0.008 eV (0.5%), a wider cell (where the site was the same) by 0.005 eV (0.3%), and more held layers by 0.01 eV (0.7%), where the percentages are of those energies' mean size. The clean slab has no moment in rev-vdW-DF2, but r²SCAN+rVV10 has a magnetic state that is 20 meV an atom lower, which isn't used.", "method": "Plane-wave PAW DFT in our DFT code. rev-vdW-DF2 made the structures and vibrations, from starts that learned potentials proposed, and r²SCAN+rVV10, optB88-vdW and RPBE are single points on those structures. optB88-vdW is close kin to rev-vdW-DF2, so their agreement shows little, and RPBE has no dispersion, so it binds large fragments too weakly. A star marks what is adsorbed. Each fragment is alone in its cell on a clean face, where a film that grows is crowded and rough. Energies are electronic, with no zero-point energy unless they say so. The slab is Co48Si48, with its lowest 48 atoms held, in a cell of 1.17 nm² by 25 Å, with a dipole correction. Its k-mesh is 2×2 shifted for structures and 3×3 for energies, which are extrapolated from a Gaussian smearing of 0.2 eV. Each energy had a search for lower electronic states. rev-vdW-DF2's also tested for a magnet, and the other methods have spin only where it found one. Wavenumbers are with the slab held still, so by the reduced mass the stretch of a bond to one of its atoms is too low, by up to about half where that atom is much the lighter. Reactants and products are each at their lowest found, and apart, from runs that aren't among those timed here. Atoms count as bonded within 1.22 times the sum of their covalent radii plus 0.1 Å, and hollows of different stacking aren't told apart.", "search": "The learned potential PET-MAD began 18 scans and 40 guesses with the bonds half made, and refined the lowest, which it also tried at 24 other places. Another learned potential climbed from 32 copies of the lowest tops. DFT tried 3 of the lowest paths, and a lower one may exist. Moves between sites and conformers are taken to be faster than the step. One calculator jumped between all these structures, which is the likely cause of any warning on its trajectory's energy.", "known_errors": ["Against 15 barriers of small molecules on Ru, Rh, Ir and NiAl, derived from measurements (three are those of functionals that match molecular beams, one of them RPBE), the mean absolute error was 0.41 eV (46% of the mean size) in rev-vdW-DF2, 0.50 (55%) in r²SCAN+rVV10, 0.35 (39%) in optB88-vdW and 0.16 (18%) in RPBE. On average rev-vdW-DF2 put the 7 from the gas 0.56 eV (77%) too low, the 5 splittings on the surface 0.29 eV (31%) too low and the 3 recombinations 0.28 eV (22%) too high. In rev-vdW-DF2, 29 differences between them of over 0.2 eV (0.87 on average) were 58% off, and 86% had the right sign. So rev-vdW-DF2 missed our pass mark (0.2 eV and 25%, with differences under 50% off and 85% right in sign). RPBE met it. Trends between faces are barely tested. No measured case had a halogen, a precursor or a large ligand, or was on Mo or a silicide.", "A random 162 steps were searched again on PET-MAD alone, about three times as hard and from another seed. In rev-vdW-DF2 its top was over 0.1 eV lower (about 14% of a typical barrier) in 24, and that much higher in 11. Only 10 of the lower ones were converged saddles that lead to the products, and those were at most 0.5 eV lower.", "As a test of the program alone, VASP made r²SCAN+rVV10 single points on the same structures for 1099 steps of smaller fragments without spin. Its barriers differed from our DFT code's by a mean 0.004 eV (0.6% of their mean size), and by at most 0.03."], "outcome": "The top is a saddle that was converged on DFT's forces, with a negative curvature along its mode. DFT relaxations from its two sides gave the structures before and after it. Those could stop at 0.05 eV/Å, so either may be a shelf and no true minimum.", "top_above_the_reactants_eV": {"rev-vdW-DF2": 0.83, "r²SCAN+rVV10": 0.94, "optB88-vdW": 0.79, "RPBE": 0.54, "range": "0.40 eV, 52% of their mean size (0.15 eV without RPBE)"}, "reaction_energy_eV": {"rev-vdW-DF2": 0.45, "r²SCAN+rVV10": 0.54, "optB88-vdW": 0.48, "RPBE": 0.34, "range": "0.20 eV, 44% of their mean size (0.09 eV without RPBE)", "signs": "agree"}, "rates": {"about": "By transition-state theory, at kT/h over the highest in free energy of the top and the two sides, with no tunnelling, diffusion or count of equivalent paths. Where two fragments meet, a constant is per site, and is to be multiplied by both coverages. The adsorbate's atoms vibrate harmonically on a rigid slab, with imaginary modes and those under 50 cm⁻¹ raised to that, which understates the entropy of what is loosely bound.", "°C": [200, 300, 400], "forward": {"rev-vdW-DF2_zero_point_change_to_the_top_eV": -0.19, "rev-vdW-DF2_prefactor_over_the_top_at_300_°C_per_s": "1.6e+13", "log10_rate_constant_per_s": {"rev-vdW-DF2": [6.3, 7.6, 8.5], "r²SCAN+rVV10": [5.1, 6.6, 7.7], "optB88-vdW": [6.7, 7.9, 8.8], "RPBE": [9.4, 10.1, 10.7], "range": [4.3, 3.5, 3.0], "range_without_RPBE": [1.6, 1.3, 1.1]}}, "backward": {"rev-vdW-DF2_zero_point_change_to_the_top_eV": -0.01, "rev-vdW-DF2_prefactor_over_the_top_at_300_°C_per_s": "7.5e+12", "log10_rate_constant_per_s": {"rev-vdW-DF2": [8.9, 9.6, 10.2], "r²SCAN+rVV10": [8.7, 9.5, 10.0], "optB88-vdW": [9.6, 10.2, 10.7], "RPBE": [10.8, 11.2, 11.5], "range": [2.1, 1.7, 1.5], "range_without_RPBE": [0.9, 0.7, 0.7]}}}, "in_rev-vdW-DF2": {"apart": {"CH3CH(CH3)NC(CH3)N*": "N to 2 Co and 1 Si; N to 1 Co", "CH3C(CH3)NC(CH3)N*": "C to 1 Co; N to 1 Co; N to 1 Co and 1 Si", "H*": "H to 1 Co and 1 Si"}, "along_the_path": {"before": {"eV_against_the_top_on_the_structures_mesh": -0.23, "parting_C8–H9_Å": 1.2, "bonded": "N to 1 Co and 1 Si; H to 1 Co"}, "top": {"eV_against_the_top_on_the_structures_mesh": 0.0, "parting_C8–H9_Å": 1.67, "bonded": "N to 1 Co and 1 Si; H to 1 Co"}, "after": {"eV_against_the_top_on_the_structures_mesh": -0.25, "parting_C8–H9_Å": 2.88, "bonded": "N to 1 Co and 1 Si; H to 1 Co"}}, "at_the_top": {"bonds_to_the_slab_Å": {"N6–Si(s)": [1.75], "N6–Co(s)": [1.95], "H9–Co(s)": [1.56]}, "own_bonds_Å": {"C1–C5": 1.5, "C5–N6": 1.33, "C5–N7": 1.34, "N7–C8": 1.32, "C8–C10": 1.51, "C8–C14": 1.51}, "bader_charge_e": -0.96, "bader_charges_e": {"C1": 0.02, "C5": 1.07, "N6": -1.54, "N7": -1.18, "C8": 0.58, "C10": 0.04, "C14": 0.01}, "work_function_eV": {"clean": 4.79, "with_it": 4.25}, "d_band_centre_of_the_bonded_atoms_when_clean_eV": -1.05, "moment_of_the_cell_μB": 0.3, "largest_move_of_a_slab_atom_Å": 0.18, "wavenumbers_cm-1": "302i 46 56 99 132 139 156 186 201 228 239 269 322 357 472 514 563 604 648 693 754 894 913 949 972 1005 1015 1060 1205 1303 1338 1345 1354 1365 1405 1411 1414 1419 1423 1438 1458 1599 2924 2930 2935 2993 2995 3011 3029 3044 3050", "structure_Å": "C1 0.00 0.00 3.31; H2 0.22 -0.06 4.39; H3 0.53 0.88 2.89; H4 -1.08 0.15 3.14; C5 0.47 -1.24 2.61; N6 0.04 -1.48 1.38; N7 1.42 -1.95 3.23; C8 1.77 -3.22 3.06; H9 2.24 -3.27 1.46; C10 3.10 -3.63 3.64; H11 3.85 -2.85 3.47; H12 3.45 -4.57 3.21; H13 2.98 -3.77 4.73; C14 0.70 -4.29 3.01; H15 1.08 -5.21 2.53; H16 -0.20 -3.96 2.48; H17 0.42 -4.54 4.05; Si(s) 0.60 -2.46 0.04; Co(s) -0.53 -0.14 0.07; Co(s) 2.67 -3.41 -0.03"}}, "doubts": ["Some of these results are doubtful; see the notes after them."], "notes_on_the_results": {"doubts": ["CH3C(CH3)NC(CH3)N* has a moment, but r²SCAN+rVV10 would make the whole slab a magnet. So that method ran without spin, and its energy includes rev-vdW-DF2's change with spin, of -0.00 eV.", "The top has a moment, but r²SCAN+rVV10 would make the whole slab a magnet. So that method ran without spin, and its energy includes rev-vdW-DF2's change with spin, of -0.00 eV."]}, "run_times": ["a search for a fragment's poses with the learned potential PET-MAD (113 atoms): 1,205 s on 16 vCPUs (Intel Xeon).", "a search for a step's saddles with the learned potential PET-MAD (113 atoms): 2,457 s on 16 vCPUs (Intel Xeon).", "rev-vdW-DF2 search for a saddle and its ends in our DFT code, with the learned potential PET-MAD choosing the steps (113 atoms): 1,086 s on 16 vCPUs (AMD EPYC).", "rev-vdW-DF2 relaxation of a slab in our DFT code (96 atoms): 26 s on 16 vCPUs (AMD EPYC).", "rev-vdW-DF2 single point on a slab in our DFT code, with a search for lower electronic states, 4 runs (96 to 113 atoms): 18 to 634 s each on 16 vCPUs (AMD EPYC).", "r²SCAN+rVV10 single point on a slab in our DFT code, with a search for lower electronic states, 2 runs (96 to 113 atoms): 173 to 801 s each on 16 vCPUs (AMD EPYC, Intel Xeon).", "optB88-vdW single point on a slab in our DFT code, with a search for lower electronic states (96 atoms): 42 s on 16 vCPUs (AMD EPYC).", "RPBE single point on a slab in our DFT code, with a search for lower electronic states (96 atoms): 36 s on 16 vCPUs (AMD EPYC).", "searches for saddles and their ends with a learned potential, and not DFT (113 atoms): 26 s on one shared H100.", "optB88-vdW single point on a slab in our DFT code, with a search for lower electronic states (113 atoms): 3,116 s on 32 vCPUs (Intel Xeon).", "RPBE single point on a slab in our DFT code, with a search for lower electronic states (113 atoms): 1,277 s on 32 vCPUs (Intel Xeon).", "rev-vdW-DF2 force constants of an adsorbate by finite differences in our DFT code, 3 runs (113 atoms): 711 to 801 s each on 16 vCPUs (AMD EPYC, Intel Xeon)."]}